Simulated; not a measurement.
{"formula": "LaCuO2", "space_group": "R-3m", "property": "barrier to an ion's migration", "of": {"ion": "Cu", "charge": 1, "mechanism": "interstitial", "path": "the easiest"}, "method": {"name": "r²SCAN in a supercell, on paths from nudged elastic bands in the learned potential PET-MAD", "program": "The DFT code, with UPET 0.3.1 and ASE 3.30 for the paths", "known_error": "For insulators' own interstitials we have compared only four barriers with measurements, and plain r²SCAN was 0.2 to 0.4 eV too low for F in three fluorites, and 0.06 for Ag in AgBr."}, "notes": ["The barrier is the least energy, above the lowest form of one isolated interstitial, at which the hops that were found join into an endless path. The energy to make the interstitial, its binding to other defects, and zero-point motion are left out.", "The supercell has 64 atoms and repeats every 10.5 Å, with the crystal's lattice held. The interstitial is made by adding Cu⁺, against a uniform background charge, so no polaron goes with it.", "The potential's own figures and the hops' lengths come from structures that the learned potential PET-MAD relaxed and DFT didn't. The potential was trained on r²SCAN, and has no notion of charge.", "The search follows a limited number of forms and hops, and can miss a lower path.", "Fixed settings of the search for hops, unless a run says otherwise: BFGS relaxes the defect's forms to 0.015 eV/Å or for 150 steps, whichever comes first. Each hop is first relaxed halfway along, in up to 5 of the roomiest ways past the atoms in between. Only hops that may bear on a barrier, and a few more, get a band, by one of those ways. Another way gets one only if its middle lies below that band's top, so a lower way can be missed. A band starts with 5 to 9 images between its ends, and has springs of 1 eV/Å² and the improved tangent. FIRE moves it to 0.3 eV/Å or for 25 steps, and then, with its top image climbing and looser limits for the others, to 0.04 eV/Å or for 80 steps. A band that passes a resting place is split there. A top image that hasn't settled is then moved on its own, by BFGS. A hop is given up if its ends relax to other places, if over 0.12 eV/Å is left on its top image, or if an atom jumps over 2.2 Å between images. In a larger cell BFGS relaxes each form and saddle to 0.01 eV/Å or for 110 steps, with a saddle kept from moving along its band. Any band still running 120 minutes into the search is stopped, and so is any relaxation at 180 minutes.", "Fixed settings of DFT's correction of a hop: it takes up to 10 quasi-Newton steps, which start from the potential's force constants and move no atom over 0.2 Å. They end once the next is predicted to change the energy by under 0.02 eV, or 0.06 after the last that is allowed, and that change is added. A saddle whose first forces reach 0.15 eV/Å (rms) is also tested by a step off it, if any step is left.", "The remaining notes are on the crystal's structure and ground state.", "r²SCAN binds monovalent Cu in oxides too weakly against divalent Cu and the metal, by about 0.1 eV for each Cu atom in our test against measurement. So it makes Cu₂O unstable against CuO and Cu, though the real one is stable.", "r²SCAN puts Cu's and Ag's filled d levels too high, so such a compound's gap is typically 0.8 to 1.5 eV too narrow, and can close."], "caution": "Some of these results are doubtful; see the notes after them.", "values": {"barrier_eV": 0.52, "path_crosses_the_crystal": "in the ab plane", "hops_calculated_in_DFT": [{"between": "form A and form A", "length_Å": 2.87, "saddle_above_the_lowest_form_eV": 0.52}, {"between": "form A and form B", "atoms_move_by_Å": [1.3, 1.23], "saddle_above_the_lowest_form_eV": 0.67}], "neighbours_of_the_moving_ion": {"at_the_limiting_saddle": "3 O at 2.48 to 2.58 Å, 1 La at 2.86 Å and 3 Cu at 2.31 Å", "nearest_other_atom_there": "O at 3.12 Å", "nearest_O_there_had_they_not_moved": "2.62 to 2.71 Å"}, "by_the_learned_potential_alone": {"barrier_without_size_correction_eV": 0.47, "energies_along_the_limiting_hop_without_size_correction_eV": [0.0, 0.22, 0.47, 0.44, 0.33, 0.15, 0.0], "limiting_hop_bows_by_Å": 0.9}}, "structure": {"cell": {"a": 3.853, "c": 16.889}, "sites": [["La", "3a", 0, 0, 0], ["Cu", "3b", 0, 0, 0.5], ["O", "6c", 0, 0, 0.3937]], "relaxed_in": "r²SCAN", "starting_structure": "a measured one from the Crystallography Open Database"}, "ground_state": {"method": "r²SCAN", "program": "dft", "energy_above_hull_meV_per_atom": 19, "magnetic_order": "none"}, "notes_on_the_results": {"notes": ["As the potential relaxes it in this supercell, without DFT, the interstitial can rest in several forms. Form A is at (0.67, 0.33, 0.11), with 3 O at 2.22 Å, 1 more O at 3.04 Å and 3 La at 3.09 Å. Form B, which is 0.55 eV higher, is a pair of Cu atoms 2.48 Å apart, in place of one on a site of Cu.", "The barrier isn't corrected for the strain between the defect and its periodic copies, which is often worth 0.1 eV. The potential's correction, from a cell of 256 atoms (16.9 Å), wasn't applied, since not every form and saddle could be followed into that cell.", "On the potential's interstitial and saddle, r²SCAN found forces of 0.08 eV/Å (rms). Relaxing them in r²SCAN moved atoms by up to 0.08 Å. That took 1 step for the interstitial and 1 step for the saddle.", "Of 31 candidate hops, the potential has a finished band for 21. With no correction for the cell's size, it has the limiting hop's top at 0.47 eV. The lowest hops that this calculation left to the potential are one from form A to form B, in which 2 atoms move together, by 2.15 and 1.25 Å, with its top at 0.65 eV; one from form B to form B, in which the interstitial only turns in place, 2 atoms moving by 1.25 and 1.23 Å, at 0.65 eV; one from form A to form A, in which 2 atoms move together, by 2.40 and 2.40 Å, at 0.86 eV. Those with no finished band include one from form A to form B, in which 2 atoms move, by 4.83 and 1.25 Å, whose roughly relaxed middle lies at 0.66 eV.", "No barrier is given for all three directions, since the search in the learned potential failed to reach the saddle of a hop that may decide the barrier, and a second search, in PET-OMat, gave no sound path either.", "In the supercell the potential has 0.47 eV for the saddle that limits its own easiest path, and on the same structures, with no atom moved, a second potential, PET-OMat, has 0.40 eV."]}, "run_times": {"this_property": ["The learned potential PET-MAD, relaxations and nudged elastic bands for an interstitial's hops, then single points of the smaller cell in PET-OMat (65 atoms, at least 21 paths, minima and saddles relaxed again with 257 atoms): 89 min on 16 vCPUs (AMD EPYC).", "The learned potential PET-MAD, finite-difference Hessian to precondition DFT's steps, 3 runs (65 atoms): 58 to 76 s each on 4 vCPUs (AMD EPYC), summing to 3.5 min.", "r²SCAN single point, 6 runs (65 atoms, 1 k-point, charged cell): 29 to 34 s each on 4 vCPUs (AMD EPYC), summing to 3.2 min.", "Together these used 24 vCPU-hours."]}}